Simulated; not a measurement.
{"formula": "Sc8As3Te4Se", "space_group": "R-3m", "property": "Bader charges", "method": {"name": "r²SCAN, with Bader's analysis of the density", "program": "our DFT code", "known_error": "In our tests on over 100 crystals, our DFT code's and VASP's mean charges of an element differed by 0.01 e in the median, and by about 0.3 e at most, in perchlorates, where our DFT code's match a calculation with all the electrons."}, "notes": ["A Bader charge is not an oxidation state: in a salt it's usually smaller, and in an alloy it also counts how the atoms share the space.", "Our own script averages the atoms' charges, and gives any maximum of the density on a bond between two like atoms of a non-metal or metalloid to those atoms.", "Electrons between the atoms, as in an electride, count as an atom's unless the density has a maximum there.", "The values leave out spin–orbit coupling."], "values": {"mean_charges_e": {"Sc": 1.59, "As": -1.94, "Te": -1.34, "Se": -1.57}, "mean_basin_volumes_Å3": {"Sc": 11.9, "As": 31.2, "Te": 37.1, "Se": 30.2}}, "structure": {"cell": {"a": 7.964, "c": 20.04}, "sites": [["Sc", "6c", 0, 0, 0.2376], ["Sc", "18h", 0.1631, 0.8369, 0.0955], ["As", "9d", 0.5, 0, 0.5], ["Te", "3a", 0, 0, 0], ["Te", "9e", 0.5, 0, 0], ["Se", "3b", 0, 0, 0.5]], "relaxed_in": "r²SCAN", "starting_structure": "a calculated one from the Alexandria database"}, "ground_state": {"method": "r²SCAN", "program": "our DFT code", "energy_above_hull_meV_per_atom": 36, "magnetic_order": "none"}, "run_times": {"this_property": ["Our DFT code, r²SCAN single point with Bader charges (16 atoms, 700 k-points): 43 s on 16 vCPUs (Intel Xeon)."]}}